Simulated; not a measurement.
{"fragment": "cyclo[CH(O)CH2CHCHCHCH]", "formula": "C6H7O", "face": "Rh(111)", "about": "Part of a network of reactions for the thermal atomic layer deposition of Rh on itself. The slab was cut from the crystal at rev-vdW-DF2's lattice (a = 3.811 Å), and is 6.6 Å thick, with its lowest 50% of atoms held. In rev-vdW-DF2's tests of this slab with Cl, CO and an adatom, a finer k-mesh than the energies' moved an energy of adsorption by up to 0.01 eV (0.6%), a wider cell (where the site was the same) by 0.04 eV (2.1%), and more held layers by 0.06 eV (3.0%), where the percentages are of those energies' mean size. The clean slab has no moment in rev-vdW-DF2, but r²SCAN+rVV10 has a magnetic state that is 3 meV an atom lower, which isn't used.", "method": "Plane-wave PAW DFT. rev-vdW-DF2 made the structures and vibrations, from starts that learned potentials proposed, and r²SCAN+rVV10, optB88-vdW and RPBE are single points on those structures. optB88-vdW is close kin to rev-vdW-DF2, so their agreement shows little, and RPBE has no dispersion, so it binds large fragments too weakly. A star marks what is adsorbed. Each fragment is alone in its cell on a clean face, where a film that grows is crowded and rough. Energies are electronic, with no zero-point energy unless they say so. The slab is Rh64, with its lowest 32 atoms held, in a cell of 1.01 nm² by 25 Å, with a dipole correction. Its k-mesh is 2×2 shifted for structures and 3×3 shifted for energies, which are extrapolated from a Gaussian smearing of 0.2 eV. Each energy had a search for lower electronic states. rev-vdW-DF2's also tested for a magnet, and the other methods have spin only where it found one. Free molecules and solids were relaxed in rev-vdW-DF2 too, in cells and meshes of their own, and each method has one cutoff for them and the slab. Atoms count as bonded within 1.22 times the sum of their covalent radii plus 0.1 Å, and hollows of different stacking aren't told apart. Wavenumbers are with the slab held still, so by the reduced mass the stretch of a bond to one of its atoms is too low, by up to about half where that atom is much the lighter.", "search": "The learned potential PET-MAD relaxed 112 starts, which were made by docking it at random sites. It then tried 96 changes to the lowest. Another learned potential relaxed 144 more starts. DFT relaxed 5 of the proposed structures.", "known_errors": ["Against 9 binding energies of H, O and small molecules on Ru, Rh and Ir, derived from measurements, the mean absolute error was 0.33 eV (29% of the mean size) in rev-vdW-DF2, 0.49 (43%) in r²SCAN+rVV10, 0.33 (29%) in optB88-vdW and 0.29 (25%) in RPBE. In rev-vdW-DF2, all of them were too strong. RPBE's error is mostly that of NH₃ and two alkanes, which it binds too weakly or not at all. In rev-vdW-DF2, 7 differences between them of over 0.2 eV (0.61 on average) were 25% off, and 100% had the right sign. So rev-vdW-DF2 missed our pass mark (0.2 eV and 25%, with differences under 50% off and 85% right in sign). Trends between faces are barely tested. No measured case had a halogen, a precursor or a large ligand, or was on Mo or a compound.", "A random 75 early fragments were searched again, about three times as hard and from another seed. In rev-vdW-DF2 that found a state over 0.1 eV lower (3% of a mean formation energy) in 6 of them, by at most 0.8 eV. The larger ones among them had had about 50 to 65 starts on PET-MAD, where later ones have 112."], "first_starts_that_became_something_else_on_PET-MAD": {"cyclo[C(O)CH2CHCHCHCH]* + H*": 21, "[CH]1[CH][CH2][CH]2[O][CH]2[CH]1*": 4, "cyclo[C(O)CH2CHCCHCH]* + 2 H*": 2, "cyclo[CCH(O)CH2CHCHCH]* + H*": 1, "others": 5}, "formation_energy_eV": {"reaction": "H2O(g) + 6 CH4(g) → cyclo[CH(O)CH2CHCHCHCH]* + 9.5 H2(g)", "rev-vdW-DF2": 5.19, "r²SCAN+rVV10": 5.64, "optB88-vdW": 5.18, "RPBE": 7.94, "range": "2.76 eV, 46% of their mean size (0.46 eV without RPBE)", "signs": "agree"}, "in_rev-vdW-DF2": {"bonded": "O to 2 Rh; C to 1 Rh (×4)", "bonds_to_the_slab_Å": {"O1–Rh(s)": [2.07, 2.15], "C4–Rh(s)": [2.14], "C6–Rh(s)": [2.26], "C8–Rh(s)": [2.17], "C10–Rh(s)": [2.17]}, "own_bonds_Å": {"O1–C2": 1.44, "C2–C4": 1.51, "C4–C6": 1.43, "C6–C8": 1.46, "C8–C10": 1.43, "C2–C12": 1.54, "C10–C12": 1.52}, "bader_charge_e": -0.52, "bader_charges_e": {"O1": -0.93, "C2": 0.48, "C4": -0.09, "C6": -0.1, "C8": -0.09, "C10": -0.07, "C12": 0.04}, "work_function_eV": {"clean": 5.43, "with_it": 4.35}, "d_band_centre_of_the_bonded_atoms_when_clean_eV": -1.77, "largest_move_of_a_slab_atom_Å": 0.26, "wavenumbers_cm-1": "100 108 133 222 301 347 352 374 441 485 531 548 617 756 794 809 851 859 874 892 938 971 979 1060 1111 1139 1183 1248 1267 1303 1320 1359 1384 1398 1426 2879 2896 2964 3009 3024 3030 3035", "poses_and_their_eV_above_it_on_the_structures_mesh": [["O to 2 Rh; C to 1 Rh (×4)", 0.0], ["O to 2 Rh; C to 1 Rh (×4)", 0.02], ["O to 2 Rh; C to 1 Rh (×4)", 0.05], ["O to 1 Rh; C to 1 Rh (×4)", 0.07], ["O to 3 Rh; C to 1 Rh (×4)", 0.15]], "structure_Å": "O1 0.00 0.00 1.65; C2 -0.98 0.27 2.67; H3 -0.39 0.57 3.56; C4 -1.88 1.42 2.28; H5 -1.53 2.41 2.58; C6 -3.29 1.25 2.16; H7 -3.94 2.11 2.35; C8 -3.91 -0.08 2.19; H9 -4.99 -0.13 2.40; C10 -3.09 -1.23 2.36; H11 -3.59 -2.15 2.67; C12 -1.73 -1.03 3.01; H13 -1.06 -1.88 2.81; H14 -1.92 -1.04 4.10; Rh(s) -0.76 -0.98 0.00; Rh(s) 0.53 1.35 0.07; Rh(s) -2.23 1.43 0.17; Rh(s) -3.50 -0.98 0.25"}, "run_times": ["a search for a fragment's poses with the learned potential PET-MAD (78 atoms): 477 s on 16 vCPUs (Intel Xeon).", "relaxations with a learned potential, and not DFT (78 atoms): 11 s on one shared H100.", "rev-vdW-DF2 relaxation of a slab, 6 runs (64 to 78 atoms): 27 to 372 s each on 16 vCPUs (AMD EPYC, Intel Xeon).", "rev-vdW-DF2 single point on a slab, with a search for lower electronic states, 3 runs (64 to 78 atoms): 18 to 364 s each on 16 vCPUs (AMD EPYC).", "r²SCAN+rVV10 single point on a slab, with a search for lower electronic states, 2 runs (64 to 78 atoms): 101 to 261 s each on 16 vCPUs (AMD EPYC, Intel Xeon).", "optB88-vdW single point on a slab, with a search for lower electronic states, 2 runs (64 to 78 atoms): 40 to 74 s each on 16 vCPUs (AMD EPYC).", "RPBE single point on a slab, with a search for lower electronic states, 2 runs (64 to 78 atoms): 29 to 55 s each on 16 vCPUs (AMD EPYC).", "rev-vdW-DF2 force constants of an adsorbate by finite differences in the DFT code, 3 runs (78 atoms): 416 to 525 s each on 16 vCPUs (AMD EPYC)."]}